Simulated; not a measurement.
{"formula": "Ag2PtF6", "space_group": "P4_2/mnm", "property": "lattice thermal conductivity", "of": {"temperature_K": 300}, "method": {"name": "harmonic phonons by finite displacements in r²SCAN", "program": "Our DFT code for the forces and phonopy 4.13 for the interpolation, with our own scripts for the force constants and sums", "known_error": "In our tests of r²SCAN, 11 of 136 crystals with a measured structure had an imaginary mode, and in 7 crystals whose lowest mode was at 20i to 73i cm⁻¹, VASP's lay within 9 cm⁻¹ of it."}, "notes": ["The values leave out spin–orbit coupling.", "The remaining notes are on the crystal's structure and ground state.", "r²SCAN puts Cu's and Ag's filled d levels too high, so such a compound's gap is typically 1 to 2 eV too narrow, and can close."], "caution": "Some of these results are doubtful; see the notes after them.", "structure": {"cell": {"a": 5.173, "c": 10.523}, "sites": [["Ag", "4e", 0, 0, 0.3376], ["Pt", "2a", 0, 0, 0], ["F", "4f", 0.2675, 0.2675, 0], ["F", "8j", 0.3214, 0.3214, 0.3614]], "relaxed_in": "r²SCAN", "starting_structure": "a calculated one from the Open Quantum Materials Database"}, "values": {"conductivity_W_per_m_K": null}, "ground_state": {"method": "r²SCAN", "program": "our DFT code", "energy_above_hull_meV_per_atom": 0, "magnetic_order": "none"}, "notes_on_the_results": {"notes": ["No conductivity was calculated, since the Boltzmann equation needs every phonon to be real.", "There are imaginary modes at 3 of the 6 wavevectors that were calculated. The lowest calculated mode is 34i cm⁻¹ at Γ. It has 100% of its kinetic energy on F, and moves the atoms mostly perpendicular to c. F moves furthest. So the crystal would distort at 0 K, unless zero-point motion prevents it. Heat can make such a structure stable, which harmonic phonons can't show."]}, "run_times": {"this_property": ["Our DFT code, r²SCAN single point (18 atoms, 128 k-points): 20 s on 4 vCPUs (AMD EPYC).", "Our DFT code, r²SCAN single point, 41 runs: from 15 s (18 atoms, 128 k-points) to 47 s (36 atoms, 64 k-points) on 16 vCPUs (AMD EPYC), summing to 24 min.", "Our DFT code, r²SCAN DFPT permittivity and Born charges with their ground state (18 atoms, 64 k-points, further k-points of its own for the field's response): 23 s on 16 vCPUs (AMD EPYC).", "phonopy, phonon spectrum and thermal properties from given force constants (18 atoms): 3 s on 4 vCPUs (AMD EPYC).", "phonopy, phonon density of states from given force constants (18 atoms): 2 s on 4 vCPUs (AMD EPYC).", "Together these used 6.5 vCPU-hours."]}}